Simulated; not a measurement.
{"series": "CH2C(CH2)O*, on the clean faces of conductors", "what_changes": "the face", "about": "These values are gathered from the members' own records, and the series may have further members that aren't given here. A pair of members is compared in the methods that have both. The methods disagree on it if two put it in opposite orders, each by more than any stated margin, and it's otherwise too close to tell if one is within that margin. Signs are counted likewise. A percentage is null where the mean size is within the margin. Agreement between methods doesn't show that they're right.", "quantities": [{"quantity": "the energy of 3 CH4(g) + H2O(g) → CH2C(CH2)O* + 5 H2(g), in eV", "methods_and_checks": ["Plane-wave PAW DFT. rev-vdW-DF2 made the structures and vibrations, from starts that learned potentials proposed, and r²SCAN+rVV10, optB88-vdW and RPBE are single points on those structures. optB88-vdW is close kin to rev-vdW-DF2, so their agreement shows little, and RPBE has no dispersion, so it binds large fragments too weakly. A star marks what is adsorbed. Each fragment is alone in its cell on a clean face, where a film that grows is crowded and rough. Energies are electronic, with no zero-point energy unless they say so. Against 9 binding energies of H, O and small molecules on Ru, Rh and Ir, derived from measurements, the mean absolute error was 0.33 eV (29% of the mean size) in rev-vdW-DF2, 0.49 (43%) in r²SCAN+rVV10, 0.33 (29%) in optB88-vdW and 0.29 (25%) in RPBE. In rev-vdW-DF2, all of them were too strong. RPBE's error is mostly that of NH₃ and two alkanes, which it binds too weakly or not at all. In rev-vdW-DF2, 7 differences between them of over 0.2 eV (0.61 on average) were 25% off, and 100% had the right sign. So rev-vdW-DF2 missed our pass mark (0.2 eV and 25%, with differences under 50% off and 85% right in sign). Trends between faces are barely tested. No measured case had a halogen, a precursor or a large ligand, or was on Mo or a compound."], "members": [{"member": "Cu(111)", "rev-vdW-DF2": 3.61, "r²SCAN+rVV10": 3.62, "optB88-vdW": 3.54, "RPBE": 5.1}, {"member": "Ir(111)", "rev-vdW-DF2": 2.14, "r²SCAN+rVV10": 2.22, "optB88-vdW": 2.13, "RPBE": 3.7}, {"member": "Pt(111)", "rev-vdW-DF2": 2.65, "r²SCAN+rVV10": 2.7, "optB88-vdW": 2.61, "RPBE": 4.18}, {"member": "Ru(10-15)", "rev-vdW-DF2": 1.56, "r²SCAN+rVV10": 1.72, "optB88-vdW": 1.53, "RPBE": 2.99}], "agreement": {"margin": 0.05, "all methods but RPBE": {"on_each_member's_sign": {"agree": 4, "disagree": 0}, "on_each_pair's_order": {"agree": 6, "disagree": 0}}, "all methods": {"on_each_member's_sign": {"agree": 4, "disagree": 0}, "on_each_pair's_order": {"agree": 6, "disagree": 0}}, "r²SCAN+rVV10 against rev-vdW-DF2": {"on_each_member's_sign": {"agree": 4, "disagree": 0}, "on_each_pair's_order": {"agree": 6, "disagree": 0}, "mean_difference": 0.075, "mean_absolute_difference_as_percent_of_the_mean_size": 3.0, "mean_absolute_difference_in_changes_between_members_as_percent_of_their_mean_size": 7.2}, "optB88-vdW against rev-vdW-DF2": {"on_each_member's_sign": {"agree": 4, "disagree": 0}, "on_each_pair's_order": {"agree": 6, "disagree": 0}, "mean_difference": -0.0375, "mean_absolute_difference_as_percent_of_the_mean_size": 1.5, "mean_absolute_difference_in_changes_between_members_as_percent_of_their_mean_size": 2.9}, "RPBE against rev-vdW-DF2": {"on_each_member's_sign": {"agree": 4, "disagree": 0}, "on_each_pair's_order": {"agree": 6, "disagree": 0}, "mean_difference": 1.5, "mean_absolute_difference_as_percent_of_the_mean_size": 60.3, "mean_absolute_difference_in_changes_between_members_as_percent_of_their_mean_size": 6.5}}}]}